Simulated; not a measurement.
{"formula": "Li4Br3F", "space_group": "Pmn2_1", "property": "effective masses", "method": {"name": "r²SCAN without spin–orbit coupling or phonons, as the bare bands' conductivity masses, averaged over each edge's carriers at 300 K", "program": "The DFT code and BoltzTraP2 26.3.1", "known_error": "We have no test on bands as narrow as its holes', whose masses depend strongly on the functional, and whose real carriers often hop as small polarons, while in our tests the electrons' masses of 12 semiconductors were 8% off HSE06's."}, "notes": ["A carrier's mass is the harmonic mean over directions.", "The distance to the next band is the least at one k-point, among the states within 0.1 eV of the edge.", "Coordinates of k are in the reciprocal axes of the conventional cell.", "The remaining notes are on the crystal's structure and ground state.", "The gap of a halide in r²SCAN is typically 25 to 35% too narrow, by our tests."], "values": {"electron_mass_mₑ": 0.48, "electron_masses_by_direction_mₑ": {"along c": 0.46, "along b": 0.48, "along a": 0.51}, "electron_density_of_states_mass_mₑ": 0.47, "effective_density_of_conduction_states_at_300_K_per_cm3": 8.2e+18, "conduction_bottom_at": "Γ", "distance_to_the_next_conduction_band_eV": 1.57, "hole_mass_mₑ": 3.1, "hole_masses_by_direction_mₑ": {"along a": 1.7, "along c": 4.4, "along b": 6.3}, "hole_density_of_states_mass_mₑ": 7.0, "effective_density_of_valence_states_at_300_K_per_cm3": 4.6e+20, "valence_top_at": "near k = (0, 0.42, 0)", "distance_to_the_next_valence_band_eV": 0.0}, "structure": {"cell": {"a": 7.778, "b": 6.76, "c": 6.184}, "sites": [["Li", "2a", 0, 0.0965, 0], ["Li", "2a", 0, 0.8188, 0.4008], ["Li", "4b", 0.2055, 0.6929, 0.9984], ["Br", "2a", 0, 0.148, 0.5892], ["Br", "4b", 0.2474, 0.3284, 0.0903], ["F", "2a", 0, 0.8257, 0.0946]], "relaxed_in": "r²SCAN", "starting_structure": "a calculated one from the Alexandria database"}, "ground_state": {"method": "r²SCAN", "program": "dft", "energy_above_hull_meV_per_atom": 48, "magnetic_order": "none"}, "run_times": {"this_property": ["r²SCAN single point with band energies, 6 runs (16 atoms, 36 k-points): from 13 s (bands at 39 k-points) to 71 s (bands at 320 k-points) on 16 vCPUs, summing to 3.0 min.", "r²SCAN single point with band energies (16 atoms, 36 k-points, bands at 1 k-point): 15 s on 4 vCPUs (Intel Xeon).", "BoltzTraP2, band interpolation and Boltzmann transport (16 atoms, 8 bands, 535 irreducible k-points): 16 s on 4 vCPUs (AMD EPYC).", "Together these used 51 vCPU-minutes."]}}